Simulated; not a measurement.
{"formula": "Sr2GaAlS5", "space_group": "Cmc2_1", "property": "spin–orbit splittings at the band edges", "method": {"name": "r²SCAN with spin–orbit coupling", "program": "dft", "known_error": "In our tests on 11 semiconductors with no atom heavier than tellurium, r²SCAN's split-off energies were typically 5% under the measured ones (in Carrier and Wei, arXiv:cond-mat/0403409), while its gaps are usually too narrow, and its spin splittings have had only one test against measurement (Sakano et al., arXiv:1205.3005)."}, "notes": ["The bands, and so the gap, were made self-consistent with spin–orbit coupling, with no atom moved.", "Coordinates of k are in the reciprocal axes of the conventional cell.", "The remaining notes are on the crystal's structure and ground state.", "The gap in r²SCAN is typically 20 to 30% too narrow, by our tests."], "structure": {"cell": {"a": 3.729, "b": 17.856, "c": 12.011}, "sites": [["Sr", "4a", 0, 0.1155, 0], ["Sr", "4a", 0, 0.1249, 0.3768], ["Ga", "4a", 0, 0.4378, 0.232], ["Al", "4a", 0, 0.2247, 0.6558], ["S", "4a", 0, 0.045, 0.6249], ["S", "4a", 0, 0.2848, 0.0244], ["S", "4a", 0, 0.3125, 0.2875], ["S", "4a", 0, 0.3494, 0.6849], ["S", "4a", 0, 0.4955, 0.3961]], "relaxed_in": "r²SCAN", "starting_structure": "a calculated one from the Alexandria database"}, "values": {"r²SCAN_gap_without_the_coupling_eV": 2.5, "r²SCAN_gap_with_the_coupling_eV": 2.49, "valence_top_at": "Γ", "conduction_bottom_at": "zone-boundary point k = (0, 1, 0)", "valence_spin_splitting_meV": 0, "valence_spin_splitting_coefficient_α_eV_Å": "under 0.05", "conduction_spin_splitting_meV": 0, "conduction_spin_splitting_coefficient_α_eV_Å": "under 0.05"}, "ground_state": {"method": "r²SCAN", "program": "dft", "energy_above_hull_meV_per_atom": 82, "magnetic_order": "none"}, "notes_on_the_results": {"notes": ["Without the coupling, neither edge is a threefold level that lies clear of the other bands, so no split-off energy is given.", "Spins at the valence edge: the band's two branches lie within 1 meV of each other. Near Γ they have no splitting that is linear in k, or one with a coefficient under 0.05 eV Å.", "Spins at the conduction edge: the band's two branches lie within 1 meV of each other. Near the zone-boundary point k = (0, 1, 0) they have no splitting that is linear in k, or one with a coefficient under 0.05 eV Å."]}, "run_times": {"this_property": ["r²SCAN+SOC single point with band energies (18 atoms, 24 k-points, with a search for the band edges over many further k-points): 78 s on 16 vCPUs (AMD EPYC)."]}}